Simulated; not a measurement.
{"formula": "ReB2", "space_group": "P6_3/mmc", "property": "Seebeck coefficient against doping and temperature", "of": {"carriers": "holes"}, "method": {"name": "Boltzmann equation at a constant relaxation time, on HSE06's bands with spin–orbit coupling, as our own script fitted them to its levels and r²SCAN's", "program": "The DFT code and BoltzTraP2 26.3.1", "known_error": "In our tests on five undoped semimetals at 300 K, it had the wrong sign in two, and missed the measured coefficients by 8 to 79 μV/K, while it gave another, Fe₂VAl, a false gap of about 1 eV. In later tests with the DFT code on ScAs and WSi₂, whose bands overlap by over 1 eV, it had the right signs, and missed their small coefficients by up to 7 μV/K. Our only test on a doped crystal whose bands overlap by over 0.1 eV in r²SCAN was Cu₃SbSe₄, which is really a semiconductor, and there it missed measured coefficients by up to 370 μV/K."}, "notes": ["Each mass is that of one parabolic band with as many holes and the same conductivity or Seebeck coefficient. Those are of the holes alone, and count the undoped crystal's own among them. The Seebeck mass is null where no such band was found.", "The values without an axis are for grains of all orientations side by side.", "While one sign of carrier conducts, the coefficient depends on how the relaxation time changes with energy, and not on its length. The second set of values has scattering in proportion to the density of states, which in doped crystals missed measurements by more, nearly always falling short, and sometimes had the wrong sign. Among undoped semimetals it had the measured sign in CoSi, NbP, NbAs, TaAs and ScAs, but on r²SCAN's bands not in Fe₂VAl.", "Doping only moves the Fermi level in the static crystal's bands, which is crude at 10²¹ per cm³. Phonon drag and polarons are left out, and whether the crystal can be so doped or so heated isn't calculated."], "caution": "Some of these results are doubtful; see the notes after them.", "values": {"seebeck_coefficient_microvolt_per_K": null}, "structure": {"cell": {"a": 2.903, "c": 7.461}, "sites": [["Re", "2c", "1/3", "2/3", 0.25], ["B", "4f", "1/3", "2/3", 0.5481]], "relaxed_in": "r²SCAN", "starting_structure": "a measured one from the Crystallography Open Database"}, "ground_state": {"method": "r²SCAN", "program": "dft", "energy_above_hull_meV_per_atom": 0, "magnetic_order": "none"}, "notes_on_the_results": {"notes": ["The interpolation puts a band edge 109 meV beyond every calculated level, which is more than our check allows. So the figures are only a guide, and aren't counted as this crystal's values.", "The bands are r²SCAN's, corrected by a fit to HSE06's own levels at 64 k-points. Near the edges the fit misses a point that is left out of it by about 6 meV, on average.", "The bands have an overlap of 3.51 eV, against an overlap of 2.96 eV in r²SCAN with spin–orbit coupling. A narrow gap or an overlap can change much with the method, and these results with it.", "Within 0.3 eV of their top, the valence bands have maxima at L (3 valleys). Valleys with a barrier of under 15 meV between them count as one.", "BoltzTraP2 interpolated the bands from 708 k-points that symmetry leaves distinct, and misses further points in and around the overlap by about 11 meV.", "If the real crystal has a gap, even HSE06 may leave it too narrow or closed, since the structure was relaxed without one, which can move the bonds that set it.", "The undoped crystal's own electrons and holes change the coefficient by 10 μV/K or more up to 10²¹ per cm³ at 300 K, up to 10²¹ at 600 K and up to 10²¹ at 900 K, and the second set's often at heavier doping and lower temperature too. Those values hang on the overlap, and on giving electrons and holes the same relaxation time.", "The undoped values hang on the overlap, and the coefficient above all on the assumption that electrons and holes have the same relaxation time. At 300, 600 and 900 K the two sets disagree even in its sign, so the bands alone don't settle it.", "The highest power factor is sought among the dopings of 10¹⁷ to 10²¹ per cm³ that give the coefficient the carriers' own sign, and leave the Fermi level within 0.5 eV of the overlap. At 600 and 900 K it is still rising at one of those limits. At 300, 600 and 900 K its coefficient is under 100 μV/K in size, so the carriers' own conduction of heat would leave a poor thermoelectric."]}, "run_times": {"this_property": ["r²SCAN+SOC single point with band energies, 6 runs (6 atoms, 1,176 k-points): from 6 s (bands at 63 k-points) to 12 s (bands at 152 k-points) on 16 vCPUs (AMD EPYC), summing to 52 s.", "r²SCAN+SOC single point with band energies (6 atoms, 1,176 k-points, bands at 9 k-points): 12 s on 4 vCPUs (AMD EPYC).", "Gaussian-process model of a hybrid's correction to the bands, 3 runs: 1 to 2 s each on 4 vCPUs (AMD EPYC), summing to 5 s.", "HSE06+SOC single point with band energies, 2 runs (6 atoms, 147 k-points, light settings): 27 s (bands at 28 k-points) and 30 s (bands at 20 k-points) on 16 vCPUs (AMD EPYC).", "BoltzTraP2, band interpolation and Boltzmann transport (6 atoms, 6 bands, 708 irreducible k-points): 66 s on 4 vCPUs (AMD EPYC).", "BoltzTraP2, band interpolation and search for valleys (6 atoms, 6 bands, 708 irreducible k-points): 61 s on 4 vCPUs (AMD EPYC).", "Together these used 39 vCPU-minutes."]}}